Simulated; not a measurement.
{"formula": "La4RhPt", "space_group": "P2_1/m", "property": "electric field gradients and quadrupole couplings", "method": {"name": "r²SCAN", "program": "dft", "known_error": "These runs use's own PAW data, which differ from the ground state's."}, "notes": ["The gradients are for atoms at rest. Vzz is the tensor's principal value of largest size. A coupling is the size of eQVzz/h, for the isotope's tabulated quadrupole moment Q (Stone, IAEA, INDC(NDS)-0833, 2021). A site's number counts its element's sites in the structure's order.", "Spin–orbit coupling is left out, which can move the gradients at and beside Pt. In our tests it moved some heavy elements' by next to nothing, and Bi's in Bi₂Se₃ by over half.", "At La1, La2, La3 and Rh, a coarser mesh of k-points may change the gradient by up to a quarter, or by 0.04 × 10²¹ V/m² where it is small.", "We haven't compared a gradient at Pt with measurement, so the known error doesn't cover it."], "caution": "Some of these results are doubtful; see the notes after them.", "structure": {"cell": {"a": 6.614, "b": 7.094, "c": 7.98, "beta": 107.55}, "sites": [["La", "2e", 0.0558, 0.25, 0.395], ["La", "2e", 0.0607, 0.25, 0.8846], ["La", "4f", 0.4946, 0.0015, 0.2524], ["Rh", "2e", 0.7565, 0.25, 0.5657], ["Pt", "2e", 0.7283, 0.25, 0.0568]], "relaxed_in": "r²SCAN", "starting_structure": "a calculated one from the Alexandria database"}, "values": {"sites": {"La1": {"Vzz_1e21_V_per_m2": 8.08, "asymmetry": 0.53, "isotope": "139La", "quadrupole_coupling_size_MHz": 40.3, "highest_NQR_line_MHz": 8.37}, "La2": {"Vzz_1e21_V_per_m2": 7.29, "asymmetry": 0.3, "isotope": "139La", "quadrupole_coupling_size_MHz": 36.3, "highest_NQR_line_MHz": 7.71}, "La3": {"Vzz_1e21_V_per_m2": 16.3, "asymmetry": 0.18, "isotope": "139La", "quadrupole_coupling_size_MHz": 81.0, "highest_NQR_line_MHz": 17.3}, "Rh": {"Vzz_1e21_V_per_m2": -13.3, "asymmetry": 0.48}, "Pt": {"Vzz_1e21_V_per_m2": -24.7, "asymmetry": 0.99}}}, "ground_state": {"method": "r²SCAN", "program": "dft", "energy_above_hull_meV_per_atom": 38, "magnetic_order": "none"}, "notes_on_the_results": {"notes": ["By Löwdin's projections in the DFT code, Pt's d orbitals hold 8.94 electrons, and dxy + dx²−y² − (dxz + dyz)/2 − dz² is −0.03, with z along the axis of Vzz. These counts move charge from anions to cations, so they compare only between sites with like neighbours, and to about 0.03 electron. A positive imbalance makes Vzz more positive, but uneven p orbitals, which aren't counted, often outweigh it.", "The gradient at Pt is what is left of large parts that cancel.", "Where the asymmetry is near 1, Vzz's sign and axis say little."]}, "run_times": {"this_property": ["r²SCAN single point with electric field gradients (12 atoms, 540 k-points): 2.9 min on 4 vCPUs (Intel Xeon).", "r²SCAN single point with electric field gradients on a coarser k-mesh as a check (12 atoms, 280 k-points): 93 s on 4 vCPUs (Intel Xeon).", "r²SCAN single point (12 atoms, 280 k-points): 31 s on 16 vCPUs (AMD EPYC).", "Together these used 26 vCPU-minutes."]}}